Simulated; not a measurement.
{"material": "Sb(0001) on B₂O₃(01−11) (trigonal boria structure)", "family": "metal films on oxides and halides", "design": {"metal": "Sb(0001)", "substrate": "B2O3(01-11)"}, "interface": "Sb(0001) on B₂O₃(01−11) (trigonal boria structure)", "metal_structure": "α-arsenic", "model": "A clean film on a clean face, at 0 K. It is strained to a common cell with at least six of its atoms to a layer, and never to a smaller one or a multiple of that, even where the two lattices match, so it usually meets the face at many different sites. The work of adhesion is the work to part them, or twice the metal's surface energy if that is less. The contact angle follows from it by the Young–Dupré equation.", "method": "r²SCAN+rVV10 with PAW, in the DFT code. The learned potential PET-MAD searched for the face's reconstruction and the film's placing, and DFT relaxed the lowest that it found, with the ceramic's lower half held and the film's outer layers rigid. There is no dipole correction. Each material's crystal, the ceramic's surface energy and the metal's were calculated once beforehand, and aren't among this design's timed runs. The crystals are from the DFT code, and a surface energy whose method isn't given above is from the DFT code.", "check_against_measurements": {"summary": "The work of adhesion was compared with published wetting, mostly read at second hand (Harding 1970, Ogino 1973, Li 1992, Gladkikh 2015, and others). Nearly all is of liquid drops, whose works were divided by 0.78, the median ratio of the liquids' measured tensions to the calculated surface energies. On 46 pairs, changes were 0.73 J/m² off, against 0.84 for predicting none, but changes of substrate alone were no better than predicting none, and Fe, Co and Ni on silica came out about 1 J/m² too low. So the least change is supported only for a change of metal. A single contact angle, fitted to all pairs, does better, at 0.60. Pairs that reacted in the laboratory were left out, though some are allowed here, such as Ti on MgO. The angle was not scored, and the height and the barrier are unchecked. Three pairs that were found later, on Y₂O₃ and BaTiO₃, were missed by 0.4 to 0.6 J/m², and leave those figures nearly as they are. Only 16 of the listed crystals were compared, so the rest are unchecked, as are films of Sb, Bi and compounds.", "properties": {"work of adhesion": {"bar": "missed, with an error in a change of 0.73 J/m² where at most 0.45 was allowed, and 73% of signs right where 80% were needed", "least_change_taken_as_resolved": "0.8 J/m²"}}, "failed": {"a work of adhesion's change between two substrates": "an error in a change of 0.68 J/m², against a bar of 0.45 and 0.60 for predicting no change"}}, "work_of_adhesion_J_per_m2": 0.18, "work_to_part_J_per_m2": 0.18, "work_to_part_before_sides_relax_J_per_m2": 0.19, "work_to_part_by_PET_MAD_J_per_m2": 0.11, "given_back_as_sides_relax_J_per_m2": {"film": 0.0, "ceramic": 0.0}, "contact_angle_degrees": 113, "metal_surface_energy_J_per_m2": 0.3, "ceramic_surface_energy_mean_of_both_faces_J_per_m2": 0.57, "first_layer_above_highest_ceramic_atom_angstrom": 2.96, "first_layer_to_nearest_ceramic_atom": {"Sb–O": {"least_angstrom": 3.34, "mean_angstrom": 3.62, "film_atoms": 7, "film_atoms_near_the_least": 4, "near_means_within_angstrom": 0.35}, "Sb–B": {"least_angstrom": 3.62, "mean_angstrom": 3.97, "film_atoms": 7, "film_atoms_near_the_least": 4, "near_means_within_angstrom": 0.35}}, "in_the_top_angstrom_of_a_cell_of_the_bare_face": "4 O and 3 B", "area_angstrom2": 117.2, "film_principal_strains": [0.033, -0.0009], "angle_as_laid_between_film_shortest_in_plane_bond_and_face_shortest_repeat_degrees": 0.0, "k_mesh": [6, 1, 1], "electron_barrier_with_HSE06_edges_eV": 3.21, "ceramic_HSE06_gap_on_its_mesh_eV": 8.52, "barrier_range_over_the_middle_atoms_eV": 0.31, "barrier_definition": "The bulk's HSE06 conduction edge, lined up on the electrostatic potential at the slab's middle atoms, less the slab's r²SCAN+rVV10 Fermi level. The range is the span of those atoms' line-ups. That span is between single sites of a thin, relaxed slab, and isn't the mean's error. In 173 test designs the innermost atoms alone moved the mean by at most about 0.25 eV.", "crystals": ["B₂O₃ is indexed in P3121, with a = 4.324 Å, c = 8.221 Å, as DFT relaxed it. It started from the Crystallography Open Database's entry 1510796, which PET-MAD relaxed first.", "Sb is indexed in R-3m, with a = 4.328 Å, c = 11.344 Å, as DFT relaxed it. It started from the Crystallography Open Database's entry 9009655, which PET-MAD relaxed first."], "structure_relaxed_by_PET_MAD": {"cell_angstrom": [[4.324, 0.0, 0.0], [-2.162, 27.102, 0.0], [0.0, 0.0, 32.532]], "elements": ["O", "O", "O", "B", "B", "B", "O", "O", "O", "O", "O", "O", "B", "B", "B", "O", "O", "O", "B", "B", "B", "O", "O", "O", "B", "B", "B", "O", "O", "O", "B", "B", "B", "O", "O", "O", "O", "O", "O", "B", "B", "B", "O", "O", "O", "O", "O", "O", "B", "B", "B", "O", "O", "O", "O", "O", "O", "B", "B", "B", "O", "O", "O", "B", "B", "B", "O", "O", "O", "B", "B", "B", "O", "O", "O", "B", "B", "B", "O", "O", "O", "O", "O", "O", "B", "B", "B", "O", "O", "O", "O", "O", "O", "B", "B", "B", "O", "O", "O", "O", "O", "O", "B", "B", "B", "O", "O", "O", "B", "B", "B", "O", "O", "O", "B", "B", "B", "O", "O", "O", "B", "B", "B", "O", "O", "O", "O", "O", "O", "B", "B", "B", "O", "O", "O", "Sb", "Sb", "Sb", "Sb", "Sb", "Sb", "Sb", "Sb", "Sb", "Sb", "Sb", "Sb", "Sb", "Sb", "Sb", "Sb", "Sb", "Sb", "Sb", "Sb", "Sb", "Sb", "Sb", "Sb", "Sb", "Sb", "Sb", "Sb", "Sb", "Sb", "Sb", "Sb", "Sb", "Sb", "Sb", "Sb", "Sb", "Sb", "Sb", "Sb", "Sb", "Sb"], "positions_angstrom": [[1.772, 1.654, 5.5], [-0.39, 10.688, 5.5], [1.772, 19.722, 5.5], [2.353, 0.506, 5.929], [0.191, 9.541, 5.929], [2.353, 18.575, 5.929], [-0.458, 8.329, 5.776], [1.704, 17.363, 5.776], [-0.458, 26.397, 5.776], [0.318, 3.383, 6.043], [2.48, 12.417, 6.043], [0.318, 21.451, 6.043], [1.212, 2.461, 6.46], [3.374, 11.495, 6.46], [1.212, 20.529, 6.46], [2.79, 4.724, 6.381], [0.628, 13.758, 6.381], [-1.534, 22.792, 6.381], [-0.169, 4.572, 6.436], [1.993, 13.606, 6.436], [-0.169, 22.64, 6.436], [3.462, 0.568, 6.755], [1.3, 9.602, 6.755], [-0.862, 18.636, 6.755], [2.002, 5.764, 6.763], [-0.16, 14.798, 6.763], [2.002, 23.832, 6.763], [0.629, 5.652, 6.752], [2.791, 14.687, 6.752], [0.629, 23.721, 6.752], [3.601, 7.736, 6.985], [1.44, 16.77, 6.985], [-0.722, 25.804, 6.985], [2.503, 6.954, 7.182], [0.341, 15.988, 7.182], [-1.82, 25.022, 7.182], [1.518, 2.213, 7.79], [-0.644, 11.248, 7.79], [1.518, 20.282, 7.79], [3.154, 0.044, 7.98], [0.992, 9.078, 7.98], [-1.17, 18.112, 7.98], [-0.051, 8.184, 8.108], [2.111, 17.218, 8.108], [-0.051, 26.252, 8.108], [-0.143, 3.432, 8.932], [2.019, 12.466, 8.932], [-0.143, 21.5, 8.932], [0.929, 2.578, 8.971], [3.091, 11.612, 8.971], [0.929, 20.646, 8.971], [3.858, 0.453, 9.068], [1.696, 9.487, 9.068], [-0.466, 18.521, 9.068], [2.488, 4.891, 9.532], [0.326, 13.925, 9.532], [2.488, 22.959, 9.532], [3.524, 4.095, 9.93], [1.362, 13.129, 9.93], [-0.8, 22.163, 9.93], [0.635, 6.233, 9.938], [2.797, 15.267, 9.938], [0.635, 24.301, 9.938], [1.998, 6.078, 9.995], [-0.164, 15.112, 9.995], [1.998, 24.146, 9.995], [1.509, 2.162, 10.154], [-0.653, 11.196, 10.154], [1.509, 20.23, 10.154], [-0.162, 7.298, 10.262], [1.999, 16.332, 10.259], [-0.162, 25.365, 10.263], [2.798, 7.144, 10.326], [0.636, 16.179, 10.322], [-1.526, 25.211, 10.328], [3.559, 0.194, 10.388], [1.397, 9.23, 10.388], [-0.766, 18.263, 10.387], [0.344, 8.457, 10.791], [2.505, 17.491, 10.79], [0.344, 26.524, 10.791], [3.862, 3.881, 11.243], [1.698, 12.915, 11.243], [-0.461, 21.949, 11.241], [0.953, 1.719, 11.333], [3.112, 10.76, 11.334], [0.952, 19.788, 11.332], [4.222, 0.851, 11.386], [2.059, 9.889, 11.387], [-0.104, 18.922, 11.386], [2.138, 5.202, 12.228], [-0.033, 14.239, 12.213], [2.138, 23.267, 12.234], [3.169, 4.29, 12.327], [1.001, 13.333, 12.324], [-1.154, 22.356, 12.327], [1.539, 2.083, 12.528], [-0.629, 11.133, 12.528], [1.541, 20.151, 12.525], [0.373, 6.411, 13.182], [2.516, 15.45, 13.144], [0.371, 24.468, 13.2], [1.471, 5.628, 13.354], [-0.705, 14.678, 13.332], [1.471, 23.686, 13.364], [2.828, 7.704, 13.65], [0.644, 16.749, 13.583], [-1.501, 25.761, 13.661], [-0.122, 7.592, 13.625], [2.018, 16.635, 13.573], [-0.127, 25.649, 13.642], [3.478, 3.747, 13.549], [1.306, 12.802, 13.552], [-0.841, 21.806, 13.545], [2.027, 8.782, 13.947], [-0.157, 17.822, 13.903], [2.022, 26.841, 13.954], [0.667, 8.624, 14.03], [2.806, 17.665, 13.986], [0.66, 26.684, 14.041], [1.235, 1.85, 13.851], [3.391, 10.904, 13.852], [1.238, 19.911, 13.846], [0.342, 0.943, 14.31], [2.51, 9.986, 14.31], [0.33, 19.014, 14.296], [1.734, 5.014, 14.561], [-0.443, 14.078, 14.548], [1.737, 23.061, 14.566], [2.379, 3.805, 14.379], [0.206, 12.869, 14.378], [2.388, 21.856, 14.378], [1.799, 2.659, 14.821], [-0.376, 11.723, 14.819], [1.818, 20.704, 14.82], [3.563, 2.654, 17.91], [3.543, 25.89, 17.911], [3.536, 10.364, 17.918], [5.714, 6.527, 17.932], [3.544, 18.134, 17.917], [5.704, 14.251, 17.918], [5.699, 22.012, 17.934], [5.722, 1.354, 19.383], [5.705, 24.59, 19.389], [5.701, 9.084, 19.412], [3.553, 5.211, 19.397], [5.706, 16.824, 19.384], [3.543, 12.94, 19.382], [3.536, 20.699, 19.399], [5.704, 3.854, 21.741], [3.542, -0.017, 21.741], [5.704, 11.598, 21.741], [3.542, 7.726, 21.741], [5.704, 19.341, 21.741], [3.542, 15.47, 21.741], [3.542, 23.213, 21.741], [3.542, 2.564, 23.251], [3.542, 25.794, 23.251], [3.542, 10.307, 23.251], [5.704, 6.436, 23.251], [3.542, 18.051, 23.251], [5.704, 14.179, 23.251], [5.704, 21.922, 23.251], [5.704, 1.273, 25.522], [5.704, 24.504, 25.522], [5.704, 9.017, 25.522], [3.542, 5.145, 25.522], [5.704, 16.76, 25.522], [3.542, 12.888, 25.522], [3.542, 20.632, 25.522], [5.704, 3.854, 27.032], [3.542, -0.017, 27.032], [5.704, 11.598, 27.032], [3.542, 7.726, 27.032], [5.704, 19.341, 27.032], [3.542, 15.47, 27.032], [3.542, 23.213, 27.032]]}, "structure_relaxed_by_DFT": {"cell_angstrom": [[4.324, 0.0, 0.0], [-2.162, 27.102, 0.0], [0.0, 0.0, 32.532]], "elements": ["O", "O", "O", "B", "B", "B", "O", "O", "O", "O", "O", "O", "B", "B", "B", "O", "O", "O", "B", "B", "B", "O", "O", "O", "B", "B", "B", "O", "O", "O", "B", "B", "B", "O", "O", "O", "O", "O", "O", "B", "B", "B", "O", "O", "O", "O", "O", "O", "B", "B", "B", "O", "O", "O", "O", "O", "O", "B", "B", "B", "O", "O", "O", "B", "B", "B", "O", "O", "O", "B", "B", "B", "O", "O", "O", "B", "B", "B", "O", "O", "O", "O", "O", "O", "B", "B", "B", "O", "O", "O", "O", "O", "O", "B", "B", "B", "O", "O", "O", "O", "O", "O", "B", "B", "B", "O", "O", "O", "B", "B", "B", "O", "O", "O", "B", "B", "B", "O", "O", "O", "B", "B", "B", "O", "O", "O", "O", "O", "O", "B", "B", "B", "O", "O", "O", "Sb", "Sb", "Sb", "Sb", "Sb", "Sb", "Sb", "Sb", "Sb", "Sb", "Sb", "Sb", "Sb", "Sb", "Sb", "Sb", "Sb", "Sb", "Sb", "Sb", "Sb", "Sb", "Sb", "Sb", "Sb", "Sb", "Sb", "Sb", "Sb", "Sb", "Sb", "Sb", "Sb", "Sb", "Sb", "Sb", "Sb", "Sb", "Sb", "Sb", "Sb", "Sb"], "positions_angstrom": [[1.772, 1.654, 5.5], [-0.39, 10.688, 5.5], [1.772, 19.722, 5.5], [2.353, 0.506, 5.929], [0.191, 9.541, 5.929], [2.353, 18.575, 5.929], [-0.458, 8.329, 5.776], [1.704, 17.363, 5.776], [-0.458, 26.397, 5.776], [0.318, 3.383, 6.043], [2.48, 12.417, 6.043], [0.318, 21.451, 6.043], [1.212, 2.461, 6.46], [3.374, 11.495, 6.46], [1.212, 20.529, 6.46], [2.79, 4.724, 6.381], [0.628, 13.758, 6.381], [-1.534, 22.792, 6.381], [-0.169, 4.572, 6.436], [1.993, 13.606, 6.436], [-0.169, 22.64, 6.436], [3.462, 0.568, 6.755], [1.3, 9.602, 6.755], [-0.862, 18.636, 6.755], [2.002, 5.764, 6.763], [-0.16, 14.798, 6.763], [2.002, 23.832, 6.763], [0.629, 5.652, 6.752], [2.791, 14.687, 6.752], [0.629, 23.721, 6.752], [3.601, 7.736, 6.985], [1.44, 16.77, 6.985], [-0.722, 25.804, 6.985], [2.503, 6.954, 7.182], [0.341, 15.988, 7.182], [-1.82, 25.022, 7.182], [1.518, 2.213, 7.79], [-0.644, 11.248, 7.79], [1.518, 20.282, 7.79], [3.154, 0.044, 7.98], [0.992, 9.078, 7.98], [-1.17, 18.112, 7.98], [-0.051, 8.184, 8.108], [2.111, 17.218, 8.108], [-0.051, 26.252, 8.108], [-0.143, 3.432, 8.932], [2.019, 12.466, 8.932], [-0.143, 21.5, 8.932], [0.929, 2.578, 8.971], [3.091, 11.612, 8.971], [0.929, 20.646, 8.971], [3.858, 0.453, 9.068], [1.696, 9.487, 9.068], [-0.466, 18.521, 9.068], [2.488, 4.891, 9.532], [0.326, 13.925, 9.532], [2.488, 22.959, 9.532], [3.524, 4.095, 9.93], [1.362, 13.129, 9.93], [-0.8, 22.163, 9.93], [0.635, 6.233, 9.938], [2.797, 15.267, 9.938], [0.635, 24.301, 9.938], [1.998, 6.078, 9.995], [-0.164, 15.112, 9.995], [1.998, 24.146, 9.995], [1.509, 2.162, 10.154], [-0.653, 11.196, 10.154], [1.509, 20.23, 10.154], [-0.162, 7.298, 10.27], [1.999, 16.332, 10.265], [-0.163, 25.366, 10.267], [2.797, 7.149, 10.316], [0.634, 16.185, 10.308], [-1.528, 25.218, 10.313], [3.552, 0.201, 10.391], [1.394, 9.237, 10.393], [-0.771, 18.27, 10.391], [0.342, 8.46, 10.789], [2.5, 17.496, 10.785], [0.338, 26.529, 10.786], [3.859, 3.877, 11.24], [1.694, 12.915, 11.241], [-0.458, 21.947, 11.237], [0.945, 1.734, 11.336], [3.106, 10.778, 11.339], [0.946, 19.803, 11.335], [4.211, 0.864, 11.384], [2.053, 9.902, 11.387], [-0.111, 18.933, 11.385], [2.135, 5.211, 12.208], [-0.041, 14.257, 12.177], [2.134, 23.275, 12.192], [3.163, 4.298, 12.329], [0.994, 13.354, 12.32], [-1.154, 22.373, 12.322], [1.529, 2.108, 12.517], [-0.634, 11.167, 12.517], [1.538, 20.18, 12.511], [0.365, 6.434, 13.149], [2.5, 15.488, 13.081], [0.351, 24.487, 13.122], [1.46, 5.648, 13.336], [-0.723, 14.715, 13.292], [1.454, 23.712, 13.314], [2.816, 7.738, 13.582], [0.621, 16.769, 13.557], [-1.528, 25.779, 13.568], [-0.134, 7.621, 13.578], [1.995, 16.662, 13.537], [-0.154, 25.667, 13.565], [3.467, 3.76, 13.55], [1.297, 12.847, 13.553], [-0.845, 21.845, 13.545], [2.016, 8.816, 13.902], [-0.177, 17.848, 13.88], [1.997, 26.856, 13.894], [0.653, 8.66, 13.968], [2.781, 17.697, 13.938], [0.633, 26.703, 13.961], [1.212, 1.866, 13.844], [3.377, 10.942, 13.847], [1.228, 19.938, 13.838], [0.318, 0.95, 14.272], [2.495, 10.016, 14.279], [0.312, 19.041, 14.261], [1.718, 5.036, 14.537], [-0.472, 14.13, 14.506], [1.71, 23.103, 14.517], [2.364, 3.825, 14.382], [0.187, 12.923, 14.375], [2.371, 21.898, 14.37], [1.765, 2.68, 14.802], [-0.405, 11.775, 14.798], [1.801, 20.739, 14.794], [3.595, 2.693, 17.724], [3.558, 25.895, 17.742], [3.557, 10.346, 17.796], [5.713, 6.574, 17.777], [3.544, 18.15, 17.749], [5.731, 14.25, 17.726], [5.69, 22.041, 17.841], [5.752, 1.392, 19.206], [5.716, 24.631, 19.268], [5.719, 9.096, 19.321], [3.558, 5.249, 19.244], [5.71, 16.834, 19.225], [3.567, 12.958, 19.22], [3.532, 20.708, 19.294], [5.714, 3.849, 21.537], [3.553, -0.023, 21.537], [5.714, 11.593, 21.537], [3.553, 7.721, 21.537], [5.714, 19.336, 21.537], [3.553, 15.464, 21.537], [3.553, 23.208, 21.537], [3.553, 2.559, 23.047], [3.553, 25.789, 23.047], [3.553, 10.302, 23.047], [5.714, 6.43, 23.047], [3.553, 18.046, 23.047], [5.714, 14.174, 23.047], [5.714, 21.917, 23.047], [5.714, 1.268, 25.318], [5.714, 24.498, 25.318], [5.714, 9.012, 25.318], [3.553, 5.14, 25.318], [5.714, 16.755, 25.318], [3.553, 12.883, 25.318], [3.553, 20.627, 25.318], [5.714, 3.849, 26.829], [3.553, -0.023, 26.829], [5.714, 11.593, 26.829], [3.553, 7.721, 26.829], [5.714, 19.336, 26.829], [3.553, 15.464, 26.829], [3.553, 23.208, 26.829]]}, "run_times": ["search of a film's placings with PET-MAD (177 atoms): 84 s on 16 vCPUs (Intel Xeon).", "r²SCAN+rVV10 relaxation of a slab, 5 runs (42 to 177 atoms): 35 to 359 s each on 16 vCPUs (AMD EPYC, Intel Xeon).", "r²SCAN+rVV10 relaxation of a joined cell (177 atoms): 507 s on 16 vCPUs (Intel Xeon).", "r²SCAN+rVV10 relaxation of a bare slab, 2 runs (135 atoms): 103 to 298 s each on 16 vCPUs (AMD EPYC, Intel Xeon).", "r²SCAN+rVV10 relaxation of a bare film in the DFT code, 2 runs (42 atoms): 104 to 109 s each on 16 vCPUs (Intel Xeon).", "r²SCAN+rVV10 single point of a crystal (15 atoms): 7 s on 16 vCPUs (Intel Xeon).", "HSE06 single point of a crystal (15 atoms): 15 s on 16 vCPUs (AMD EPYC).", "r²SCAN+rVV10 single point of a joined cell (177 atoms): 88 s on 16 vCPUs (Intel Xeon)."]}